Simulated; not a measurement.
{"formula": "Cs2HgSn3Se8", "space_group": "P2_12_12_1", "property": "relaxed structure and ground state", "method": {"name": "HSEsol", "program": "dft", "in_general": "The crystal is relaxed with density functional theory in a plane-wave PAW code, using HSEsol, a hybrid of PBEsol with a quarter of exact exchange at short range, with spin. DFT starts from a learned potential's guess (PET-MAD or PET-OMat) where that lies near the starting structure, and from the starting structure too where the guess goes far. A few collinear magnetic orders are tried wherever a moment survives, and the relaxation keeps the starting symmetry unless such an order lowers it. All this is at 0 K, for perfectly ordered crystals, without zero-point energy, spin–orbit coupling, a Hubbard U or long-range dispersion forces. Here r²SCAN relaxes each crystal first and searches its magnetic orders. HSEsol then relaxes it again on a coarser k-mesh, and its energy is corrected to the usual mesh by the change that r²SCAN shows between the two. In HSE06, where we tested it, that leaves an error of about 2 meV per atom in an insulator, and up to 20 in a metal. Where both functionals give a crystal no moments and a gap of over 0.15 eV, and r²SCAN shows that the coarser mesh displaces its structure, that is corrected in the same way."}, "structure": {"cell": {"a": 7.967, "b": 12.799, "c": 18.494}, "sites": [["Cs", "4a", 0.2378, 0.1944, 0.1594], ["Cs", "4a", 0.2479, 0.124, 0.5499], ["Hg", "4a", 0.0189, 0.9986, 0.3474], ["Sn", "4a", 0.012, 0.479, 0.653], ["Sn", "4a", 0.233, 0.4287, 0.9843], ["Sn", "4a", 0.2359, 0.4462, 0.3222], ["Se", "4a", 0.0038, 0.1137, 0.95], ["Se", "4a", 0.0085, 0.104, 0.7386], ["Se", "4a", 0.0269, 0.8781, 0.2301], ["Se", "4a", 0.0325, 0.87, 0.4598], ["Se", "4a", 0.2334, 0.6311, 0.1584], ["Se", "4a", 0.2346, 0.6226, 0.952], ["Se", "4a", 0.2363, 0.8622, 0.8518], ["Se", "4a", 0.2386, 0.6398, 0.3555]], "relaxed_in": "HSEsol", "starting_structure": "a measured one from the Crystallography Open Database", "before_relaxation": {"space_group": "P2_12_12_1", "cell": {"a": 7.92, "b": 12.666, "c": 18.538}, "sites": [["Cs", "4a", 0.2402, 0.1832, 0.1584], ["Cs", "4a", 0.2488, 0.1242, 0.5498], ["Hg", "4a", 0.0189, 0.9973, 0.3472], ["Sn", "4a", 0.01, 0.4798, 0.6531], ["Sn", "4a", 0.2326, 0.4255, 0.9847], ["Sn", "4a", 0.2382, 0.4464, 0.3223], ["Se", "4a", 0.0059, 0.1164, 0.9496], ["Se", "4a", 0.0127, 0.1059, 0.7381], ["Se", "4a", 0.027, 0.8781, 0.2291], ["Se", "4a", 0.0354, 0.8682, 0.4592], ["Se", "4a", 0.2345, 0.6315, 0.1593], ["Se", "4a", 0.2362, 0.6218, 0.9526], ["Se", "4a", 0.2376, 0.8602, 0.8518], ["Se", "4a", 0.2431, 0.6429, 0.3557]]}}, "values": {"volume_Å3_per_atom": 33.68, "density_g_per_cm3": 5.12, "formation_energy_eV_per_atom": -0.696, "magnetic_order": "none"}, "measured": ["Measured at an unlisted temperature: a = 7.920 Å, b = 12.666 Å and c = 18.538 Å (Morris et al., Chemistry of Materials, 2013; COD 4001815). The relaxed volume is 1.4% larger. In the measured cell, the relaxed fractional coordinates put every atom within 0.15 Å of its measured place. One Cs atom's nearest Cs in the measured crystal lies at 4.38 Å, and in the relaxed one those two lie 4.55 Å apart. Either the calculation or the measurement may be at fault, since published coordinates are often much less sure than the cell."], "notes_on_the_results": {"notes": ["Relaxed Cs₂HgSn₃Se₈: space group P2_12_12_1, 56 atoms in the primitive cell, 33.68 Å³ per atom, 5.12 g/cm³", "Neighbours: Cs1 has 9 Se at 3.64 to 4.42 Å, 1 Hg at 4.40 Å and 2 Sn at 4.41 Å [2 more Se at 4.56 to 4.57 Å]. Cs2 has 9 Se at 3.67 to 4.12 Å. Hg has 4 Se at 2.63 to 2.66 Å [HgSe₄ tetrahedron, angles 97 to 118°]. Sn1, Sn2 and Sn3 have 4 Se at 2.47 to 2.57 Å [SnSe₄ tetrahedron, angles 96 to 118°]. Se1 and Se6 have 2 Sn at 2.54 to 2.57 Å (83 to 100° apart) and 3 Cs at 3.72 to 4.42 Å. Se2 and Se8 have 2 Sn at 2.53 to 2.57 Å (84 to 98° apart) and 2 Cs at 3.86 to 4.24 Å. Se3 and Se7 have 1 Sn at 2.47 to 2.48 Å, 1 Hg at 2.64 to 2.66 Å (Sn–Se–Hg 95 to 100°) and 2 Cs at 3.64 to 3.78 Å. Se4 has 1 Sn at 2.47 Å, 1 Hg at 2.65 Å (Sn–Se–Hg 96°) and 3 Cs (1 at 3.81, 1 at 4.04 and 1 at 4.20 Å). Se5 has 1 Sn at 2.47 Å, 1 Hg at 2.63 Å (Sn–Se–Hg 105°) and 1 Cs at 3.72 Å. The shortest Sn–Sn distance is 3.41 Å and Hg–Sn 3.80 Å.", "Formation energy: −0.696 eV per atom, from bcc Cs (space group Im-3m), solid Hg (space group R-3m), grey Sn (space group Fd-3m) and trigonal Se (space group P3_121).", "Magnetism: no moments.", "r²SCAN had relaxed the crystal to 35.41 Å³ per atom.", "Band gap (HSEsol): no result, since the search for the band edges couldn't be completed."]}, "run_times": {"this_calculation": ["The learned potential PET-MAD, first guess at the structure, which DFT may not use (56 atoms): 12 s on 4 vCPUs (AMD EPYC).", "r²SCAN single point, 3 runs (56 atoms): from 52 s (6 k-points, spin-polarised) to 87 s (24 k-points) on 16 vCPUs (AMD EPYC), summing to 3.6 min.", "r²SCAN single point, 2 runs (56 atoms, 2 k-points): 23 to 38 s each on 4 vCPUs (AMD EPYC).", "r²SCAN relaxation, 5 runs (56 atoms): from 35 s (2 k-points, 8 steps) to 4.0 min (24 k-points, 9 steps) on 16 vCPUs (AMD EPYC), summing to 7.9 min.", "HSEsol relaxation (56 atoms, 2 k-points, 8 steps): 46 min on 32 vCPUs (AMD EPYC).", "HSEsol single point (56 atoms, 2 k-points): 12 min on 32 vCPUs (AMD EPYC).", "r²SCAN single point with band energies, 2 runs (56 atoms, 6 k-points): 2.0 min (bands at 28 k-points) and 2.8 min (bands at 23 k-points) on 16 vCPUs (AMD EPYC).", "HSEsol single point with band energies, unfinished (56 atoms, 4 k-points, bands at 3 k-points): 10 h on 32 vCPUs (AMD EPYC).", "Together these used 355 vCPU-hours."]}}